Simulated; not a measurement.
{"formula": "OsBrCl6", "space_group": "C2/c", "property": "relaxed structure and formation energy", "method": {"name": "r²SCAN+rVV10", "program": "dft", "known_error": "On crystals of molecules or chains in our tests, it missed measured formation enthalpies by 0.07 eV per atom and volumes by 3% on average. Its competing phases and elements may have used any of our builds. Put on one zero, their energies agreed within 0.13 meV per atom in nine of ten, but about one magnetic run in fifty ended in another state."}, "notes": ["The values with spin–orbit coupling rest on a further run, with no atom moved and the spins started along c. All the others leave it out.", "The hull is built from a list of measured and predicted phases of these elements, in the same method. Most of those were relaxed by a learned potential and then loosely by DFT, which in a few left the potential's cell as it was.", "In our tests the cohesive energies of 22 transition metals missed by 0.4 eV per atom on average, and a compound carries its elements' errors in proportion.", "A label such as Cl1 counts that element's sites, in the structure's order.", "The formation energy is relative to hcp Os, solid Br₂ and Cl₂ molecules.", "Our list of phases has no other structure of this formula, so none was compared.", "Its gap is called direct or indirect in the zone of the magnetic cell, which is twice as large as the crystal's primitive cell and folds its bands.", "Without a U, the gap in r²SCAN+rVV10 of a compound with moments on an open d shell can be several times too narrow.", "The magnetic orders were compared without spin–orbit coupling, which is strong on Os, and can change which is lowest.", "r²SCAN+rVV10 can choose the wrong magnetic order, or give one to a crystal that really has none."], "structure": {"cell": {"a": 9.77, "b": 9.129, "c": 10.252, "beta": 100.31}, "sites": [["Os", "4c", 0.25, 0.25, 0], ["Br", "4e", 0, 0.5092, 0.25], ["Cl", "8f", 0.0354, 0.1869, 0.0407], ["Cl", "8f", 0.172, 0.4919, 0.9488], ["Cl", "8f", 0.1855, 0.1758, 0.7863]], "relaxed_in": "r²SCAN+rVV10", "before_relaxation": {"source": "a calculated one from the Alexandria database", "space_group": "C2/c", "cell": {"a": 11.587, "b": 9.369, "c": 11.512, "beta": 107.48}, "sites": [["Os", "4c", 0.25, 0.25, 0], ["Br", "4e", 0, 0.5295, 0.25], ["Cl", "8f", 0.0646, 0.1983, 0.0229], ["Cl", "8f", 0.1803, 0.4806, 0.9224], ["Cl", "8f", 0.1886, 0.1531, 0.8086]]}}, "values": {"formation_energy_eV_per_atom": -0.499, "energy_above_hull_meV_per_atom": 39, "cohesive_energy_eV_per_atom": 2.74, "band_gap_eV": 0.81, "gap_is_direct": true, "least_direct_gap_eV": 0.81, "density_g_per_cm3": 3.56, "volume_Å3_per_atom": 28.11, "magnetic_order": "antiferromagnetic", "kind_of_order_is_decided_in_this_method": true, "net_moment_μB_per_formula_unit": 0.0, "formation_energy_with_spin_orbit_eV_per_atom": -0.503, "band_gap_with_spin_orbit_eV": 0.72, "dimensions_of_bonding": 1, "is_polar": false, "nearest_neighbours_Å": {"Os–Cl": 2.27, "Br–Cl": 2.4}, "neighbours": {"Os": "6 Cl (2 at 2.27, 2 at 2.28 and 2 at 2.36 Å) [OsCl₆ octahedron]", "Br": "2 Cl at 2.40 Å (180° apart)", "Cl1": "1 Os at 2.28 Å", "Cl2": "1 Os at 2.36 Å and 1 Br at 2.40 Å (Os–Cl–Br 109°)", "Cl3": "1 Os at 2.27 Å"}, "lowest_mixture_of_other_formulas": [{"formula": "OsCl5", "space_group": "P-1", "share_of_atoms": 0.75, "formation_energy_eV_per_atom": -0.674, "structure_is_from": "OQMD"}, {"formula": "BrCl", "space_group": "Cmcm", "share_of_atoms": 0.25, "formation_energy_eV_per_atom": -0.132, "structure_is_from": "the Materials Project"}], "energy_above_that_mixture_meV_per_atom": 39}, "notes_on_the_results": {"notes": ["DFT reaches this structure both by itself and after a learned potential has taken the relaxation's first steps. No distortion of lower symmetry was looked for, except any that an order of spins or orbitals brings, so the crystal may be unstable against one.", "The strongest bonds, judged by their lengths, form chains, and the shortest contact between those is Cl–Cl at 3.43 Å."]}, "run_times": {"relaxation_and_ground_state": ["The learned potential PET-MAD, first guess at the structure, which DFT may not use (16 atoms): 14 s on 4 vCPUs (AMD EPYC).", "r²SCAN+rVV10 single point, 20 runs (spin-polarised): from 8 s (16 atoms, 50 k-points, light settings) to 45 s (64 atoms, 12 k-points, light settings) on 16 vCPUs, summing to 6.3 min.", "r²SCAN+rVV10 single point (16 atoms, 48 k-points, light settings): 19 s on 4 vCPUs (Intel Xeon).", "r²SCAN+rVV10 relaxation, 7 runs (spin-polarised): from 13 s (16 atoms, 48 k-points, 2 steps) to 86 s (32 atoms, 48 k-points, 6 steps) on 16 vCPUs (Intel Xeon), summing to 3.8 min.", "r²SCAN+rVV10 single point with band energies, 3 runs (32 atoms, spin-polarised): from 33 s (48 k-points, bands at 23 k-points) to 98 s (48 k-points, bands at 80 k-points) on 16 vCPUs, summing to 2.8 min.", "r²SCAN+rVV10+SOC single point with band energies (32 atoms, 18 k-points, bands at 12 k-points): 1.9 min on 16 vCPUs (Intel Xeon).", "Together these used 4.0 vCPU-hours."]}}